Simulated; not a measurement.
{"series": "Ions by the loss of F from CHFX, in the gas", "what_changes": "the ligand X", "about": "These values are gathered from the members' own records, and the series may have further members that aren't given here. A pair of members is compared in the methods that have both. The methods disagree on it if two put it in opposite orders, each by more than any stated margin, and it's otherwise too close to tell if one is within that margin. Signs are counted likewise. A percentage is null where the mean size is within the margin. Agreement between methods doesn't show that they're right.", "quantities": [{"quantity": "the threshold at 0 K of dissociative attachment, with the electron on what is lost, in eV", "methods_and_checks": ["A threshold is the least energy that an electron has to bring for the parts at rest, with no barrier or resonance calculated, and a negative one means that the step gives out energy. Single points in PySCF, in a triple-zeta basis with diffuse functions (quadruple zeta for CCSD(T)), on ωB97X-D3(BJ) structures, with a shared spin–orbit shift and, unless the value is vertical, zero-point energy. A member may never have been made. Each ion has the lowest form that any start reached. Other isomers weren't searched for, and may lie lower. Thresholds of attachment aren't checked against measurements."], "members": [{"member": "e⁻ + CHFCl → CHCl + F⁻ (X = Cl)", "note": "The methods disagree on the spin of CHCl: the triplet is lower in PBE0-D3(BJ), by up to 0.04 eV. The relaxed CHCl is taken as the singlet in every method. In the reference determinant of CCSD(T), CHCl is a mixture of spins (⟨S²⟩ is 0.42, against 0.00 for a pure singlet), which makes CCSD(T) less sure.", "ωB97M-V": 1.47, "PBE0-D3(BJ)": 1.83, "r²SCAN-D4": 1.7, "B2GP-PLYP-D3(BJ)": 1.52, "CCSD(T)": 1.44}, {"member": "e⁻ + CHFBr → CHBr + F⁻ (X = Br)", "note": "The methods disagree on the spin of CHBr: the triplet is lower in PBE0-D3(BJ), by up to 0.05 eV. The relaxed CHBr is taken as the singlet in every method. In the reference determinant of CCSD(T), CHBr is a mixture of spins (⟨S²⟩ is 0.43, against 0.00 for a pure singlet), which makes CCSD(T) less sure.", "ωB97M-V": 1.48, "PBE0-D3(BJ)": 1.82, "r²SCAN-D4": 1.68, "B2GP-PLYP-D3(BJ)": 1.51, "CCSD(T)": 1.42}, {"member": "e⁻ + CHFI → CHI + F⁻ (X = I)", "note": "The methods disagree on the spin of CHI: the triplet is lower in PBE0-D3(BJ) and r²SCAN-D4, by up to 0.25 eV. The relaxed CHI is taken as the singlet in every method. In the reference determinant of CCSD(T), CHI is a mixture of spins (⟨S²⟩ is 0.48, against 0.00 for a pure singlet), which makes CCSD(T) less sure.", "ωB97M-V": 1.51, "PBE0-D3(BJ)": 1.8, "r²SCAN-D4": 1.83, "B2GP-PLYP-D3(BJ)": 1.5, "CCSD(T)": 1.41}], "agreement": {"margin": 0.05, "all methods": {"on_each_member's_sign": {"agree": 3, "disagree": 0}, "on_each_pair's_order": {"agree": 0, "disagree": 0, "too_close_to_tell": 3}}, "PBE0-D3(BJ) against ωB97M-V": {"on_each_member's_sign": {"agree": 3, "disagree": 0}, "on_each_pair's_order": {"agree": 0, "disagree": 0, "too_close_to_tell": 3}, "mean_difference": 0.33, "mean_absolute_difference_as_percent_of_the_mean_size": 22.2, "mean_absolute_difference_in_changes_between_members_as_percent_of_their_mean_size": null}, "r²SCAN-D4 against ωB97M-V": {"on_each_member's_sign": {"agree": 3, "disagree": 0}, "on_each_pair's_order": {"agree": 0, "disagree": 0, "too_close_to_tell": 3}, "mean_difference": 0.25, "mean_absolute_difference_as_percent_of_the_mean_size": 16.8, "mean_absolute_difference_in_changes_between_members_as_percent_of_their_mean_size": null}, "B2GP-PLYP-D3(BJ) against ωB97M-V": {"on_each_member's_sign": {"agree": 3, "disagree": 0}, "on_each_pair's_order": {"agree": 0, "disagree": 0, "too_close_to_tell": 3}, "mean_difference": 0.0233, "mean_absolute_difference_as_percent_of_the_mean_size": 2.0, "mean_absolute_difference_in_changes_between_members_as_percent_of_their_mean_size": null}, "CCSD(T) against ωB97M-V": {"on_each_member's_sign": {"agree": 3, "disagree": 0}, "on_each_pair's_order": {"agree": 0, "disagree": 0, "too_close_to_tell": 3}, "mean_difference": -0.0633, "mean_absolute_difference_as_percent_of_the_mean_size": 4.3, "mean_absolute_difference_in_changes_between_members_as_percent_of_their_mean_size": null}}}, {"quantity": "the threshold at 0 K of dissociative ionisation, in eV", "methods_and_checks": ["A threshold is the least energy that an electron has to bring for the parts at rest, with no barrier or resonance calculated, and a negative one means that the step gives out energy. Single points in PySCF, in a triple-zeta basis with diffuse functions (quadruple zeta for CCSD(T)), on ωB97X-D3(BJ) structures, with a shared spin–orbit shift and, unless the value is vertical, zero-point energy. A member may never have been made. Each ion has the lowest form that any start reached. Other isomers weren't searched for, and may lie lower. The check that follows covers only the members that are marked as within it. On 16 measured thresholds of dissociative ionisation (of halomethanes, three hydrides and three carbonyls), ωB97M-V is off by a mean of 0.25 eV (2.1%), which passes the limit of 3% that was set beforehand, as do its trends."], "members": [{"member": "e⁻ + CHFCl → CHCl⁺ + F + 2 e⁻ (X = Cl)", "ωB97M-V": 13.95, "PBE0-D3(BJ)": 14.04, "r²SCAN-D4": 14.07, "B2GP-PLYP-D3(BJ)": 13.87, "CCSD(T)": 13.91}, {"member": "e⁻ + CHFBr → CHBr⁺ + F + 2 e⁻ (X = Br)", "ωB97M-V": 13.81, "PBE0-D3(BJ)": 13.87, "r²SCAN-D4": 13.9, "B2GP-PLYP-D3(BJ)": 13.7, "CCSD(T)": 13.71}, {"member": "e⁻ + CHFI → CHI⁺ + F + 2 e⁻ (X = I)", "ωB97M-V": 13.48, "PBE0-D3(BJ)": 13.5, "r²SCAN-D4": 13.51, "B2GP-PLYP-D3(BJ)": 13.31, "CCSD(T)": 13.27}], "agreement": {"margin": 0.05, "all methods": {"on_each_member's_sign": {"agree": 3, "disagree": 0}, "on_each_pair's_order": {"agree": 3, "disagree": 0}}, "PBE0-D3(BJ) against ωB97M-V": {"on_each_member's_sign": {"agree": 3, "disagree": 0}, "on_each_pair's_order": {"agree": 3, "disagree": 0}, "mean_difference": 0.0567, "mean_absolute_difference_as_percent_of_the_mean_size": 0.4, "mean_absolute_difference_in_changes_between_members_as_percent_of_their_mean_size": 14.9}, "r²SCAN-D4 against ωB97M-V": {"on_each_member's_sign": {"agree": 3, "disagree": 0}, "on_each_pair's_order": {"agree": 3, "disagree": 0}, "mean_difference": 0.08, "mean_absolute_difference_as_percent_of_the_mean_size": 0.6, "mean_absolute_difference_in_changes_between_members_as_percent_of_their_mean_size": 19.1}, "B2GP-PLYP-D3(BJ) against ωB97M-V": {"on_each_member's_sign": {"agree": 3, "disagree": 0}, "on_each_pair's_order": {"agree": 3, "disagree": 0}, "mean_difference": -0.12, "mean_absolute_difference_as_percent_of_the_mean_size": 0.9, "mean_absolute_difference_in_changes_between_members_as_percent_of_their_mean_size": 19.1}, "CCSD(T) against ωB97M-V": {"on_each_member's_sign": {"agree": 3, "disagree": 0}, "on_each_pair's_order": {"agree": 3, "disagree": 0}, "mean_difference": -0.117, "mean_absolute_difference_as_percent_of_the_mean_size": 0.8, "mean_absolute_difference_in_changes_between_members_as_percent_of_their_mean_size": 36.2}}}, {"quantity": "the threshold at 0 K of dissociative attachment, with the electron on what remains, in eV", "methods_and_checks": ["A threshold is the least energy that an electron has to bring for the parts at rest, with no barrier or resonance calculated, and a negative one means that the step gives out energy. Single points in PySCF, in a triple-zeta basis with diffuse functions (quadruple zeta for CCSD(T)), on ωB97X-D3(BJ) structures, with a shared spin–orbit shift and, unless the value is vertical, zero-point energy. A member may never have been made. Each ion has the lowest form that any start reached. Other isomers weren't searched for, and may lie lower. Thresholds of attachment aren't checked against measurements."], "members": [{"member": "e⁻ + CHFCl → CHCl⁻ + F (X = Cl)", "ωB97M-V": 3.63, "PBE0-D3(BJ)": 3.71, "r²SCAN-D4": 3.69, "B2GP-PLYP-D3(BJ)": 3.62, "CCSD(T)": 3.55}, {"member": "e⁻ + CHFBr → CHBr⁻ + F (X = Br)", "ωB97M-V": 3.4, "PBE0-D3(BJ)": 3.45, "r²SCAN-D4": 3.44, "B2GP-PLYP-D3(BJ)": 3.38, "CCSD(T)": 3.29}, {"member": "e⁻ + CHFI → CHI⁻ + F (X = I)", "ωB97M-V": 3.15, "PBE0-D3(BJ)": 3.19, "r²SCAN-D4": 3.18, "B2GP-PLYP-D3(BJ)": 3.13, "CCSD(T)": 3.04}], "agreement": {"margin": 0.05, "all methods": {"on_each_member's_sign": {"agree": 3, "disagree": 0}, "on_each_pair's_order": {"agree": 3, "disagree": 0}}, "PBE0-D3(BJ) against ωB97M-V": {"on_each_member's_sign": {"agree": 3, "disagree": 0}, "on_each_pair's_order": {"agree": 3, "disagree": 0}, "mean_difference": 0.0567, "mean_absolute_difference_as_percent_of_the_mean_size": 1.7, "mean_absolute_difference_in_changes_between_members_as_percent_of_their_mean_size": 8.3}, "r²SCAN-D4 against ωB97M-V": {"on_each_member's_sign": {"agree": 3, "disagree": 0}, "on_each_pair's_order": {"agree": 3, "disagree": 0}, "mean_difference": 0.0433, "mean_absolute_difference_as_percent_of_the_mean_size": 1.3, "mean_absolute_difference_in_changes_between_members_as_percent_of_their_mean_size": 6.2}, "B2GP-PLYP-D3(BJ) against ωB97M-V": {"on_each_member's_sign": {"agree": 3, "disagree": 0}, "on_each_pair's_order": {"agree": 3, "disagree": 0}, "mean_difference": -0.0167, "mean_absolute_difference_as_percent_of_the_mean_size": 0.5, "mean_absolute_difference_in_changes_between_members_as_percent_of_their_mean_size": 2.1}, "CCSD(T) against ωB97M-V": {"on_each_member's_sign": {"agree": 3, "disagree": 0}, "on_each_pair's_order": {"agree": 3, "disagree": 0}, "mean_difference": -0.1, "mean_absolute_difference_as_percent_of_the_mean_size": 2.9, "mean_absolute_difference_in_changes_between_members_as_percent_of_their_mean_size": 6.2}}}]}